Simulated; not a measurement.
{"formula": "ZrRuP", "space_group": "Pnma", "property": "shifts of the vibrations at Γ with pressure", "method": {"name": "harmonic modes at Γ, from force constants by perturbation theory in r²SCAN, in cells with 2% less and more volume, with the shape and atoms relaxed", "program": "The DFT code, with our own scripts for the modes and their slopes", "known_error": "In our only test on a metal, Sb, the slope was nearly twice the measured one, while in 14 insulators without moments, half of 62 measured slopes, all under 10 cm⁻¹ per GPa, were met within 0.4."}, "notes": ["A Grüneisen parameter is −d ln ν/d ln V, and a slope is that times the frequency over the bulk modulus, both at zero pressure and 0 K.", "In our tests, two codes' Grüneisen parameters differed by up to 0.15 for lines above 170 cm⁻¹, and mostly by up to 0.4 for those from 90 to 150, and none under 90 was compared. For a line near 90 cm⁻¹ that pressure softens fast, they were −5.9 and −4.4.", "In our tests on 20 non-magnetic metals in r²SCAN, 1.5 times the k-points along each axis changed the highest line's Grüneisen parameter by 3% or less in 18, and by 10 and 14% in the other two.", "The k-points can move a metal's low modes far: in our tests a denser mesh raised one by half in one metal, and made a large imaginary one real in another."], "caution": "Some of these results are doubtful; see the notes after them.", "structure": {"cell": {"a": 6.452, "b": 3.88, "c": 7.314}, "sites": [["Zr", "4c", 0.0214, 0.25, 0.1821], ["Ru", "4c", 0.1505, 0.25, 0.5608], ["P", "4c", 0.2758, 0.25, 0.8796]], "relaxed_in": "r²SCAN", "starting_structure": "a calculated one from the Materials Project"}, "values": {"highest_mode_slope_cm-1_per_GPa": 3.1, "highest_mode_gruneisen_parameter": 1.79, "least_gruneisen_parameter_of_modes_from_50_cm-1": 1.37, "modes": [{"frequency_cm-1": 127, "symmetry": "B2g", "allowed_in": "Raman", "gruneisen_parameter": 3.6, "slope_cm-1_per_GPa": 2.1, "kinetic_energy_and_motion": "Ru 75%, Zr 20%"}, {"frequency_cm-1": 130, "symmetry": "Au", "allowed_in": "neither Raman nor infrared", "gruneisen_parameter": 2.2, "slope_cm-1_per_GPa": 1.3, "kinetic_energy_and_motion": "Ru 79%"}, {"frequency_cm-1": 139, "symmetry": "Ag", "allowed_in": "Raman", "gruneisen_parameter": 2.5, "slope_cm-1_per_GPa": 1.6, "kinetic_energy_and_motion": "Ru 57%, Zr 37%"}, {"frequency_cm-1": 143, "symmetry": "B3u", "allowed_in": "infrared", "gruneisen_parameter": 2.3, "slope_cm-1_per_GPa": 1.5, "kinetic_energy_and_motion": "Zr 58%, Ru 41%"}, {"frequency_cm-1": 147, "symmetry": "B1u", "allowed_in": "infrared", "gruneisen_parameter": 1.9, "slope_cm-1_per_GPa": 1.2, "kinetic_energy_and_motion": "Ru 82%"}, {"frequency_cm-1": 148, "symmetry": "B1g", "allowed_in": "Raman", "gruneisen_parameter": 2.0, "slope_cm-1_per_GPa": 1.3, "kinetic_energy_and_motion": "Zr 90%"}, {"frequency_cm-1": 153, "symmetry": "Ag", "allowed_in": "Raman", "gruneisen_parameter": 1.9, "slope_cm-1_per_GPa": 1.3, "kinetic_energy_and_motion": "Zr 73%, Ru 20%"}, {"frequency_cm-1": 156, "symmetry": "Au", "allowed_in": "neither Raman nor infrared", "gruneisen_parameter": 2.3, "slope_cm-1_per_GPa": 1.6, "kinetic_energy_and_motion": "Zr 86%"}, {"frequency_cm-1": 164, "symmetry": "B3g", "allowed_in": "Raman", "gruneisen_parameter": 2.3, "slope_cm-1_per_GPa": 1.7, "kinetic_energy_and_motion": "Zr 98%"}, {"frequency_cm-1": 167, "symmetry": "B3u", "allowed_in": "infrared", "gruneisen_parameter": 2.1, "slope_cm-1_per_GPa": 1.6, "kinetic_energy_and_motion": "Ru 48%, Zr 45%"}, {"frequency_cm-1": 174, "symmetry": "B2g", "allowed_in": "Raman", "gruneisen_parameter": 2.23, "slope_cm-1_per_GPa": 1.8, "kinetic_energy_and_motion": "Zr 81%"}, {"frequency_cm-1": 175, "symmetry": "B2u", "allowed_in": "infrared", "gruneisen_parameter": 2.44, "slope_cm-1_per_GPa": 1.9, "kinetic_energy_and_motion": "Zr 50%, Ru 49%"}, {"frequency_cm-1": 176, "symmetry": "B3g", "allowed_in": "Raman", "gruneisen_parameter": 1.98, "slope_cm-1_per_GPa": 1.6, "kinetic_energy_and_motion": "Ru 90%"}, {"frequency_cm-1": 188, "symmetry": "Ag", "allowed_in": "Raman", "gruneisen_parameter": 2.06, "slope_cm-1_per_GPa": 1.8, "kinetic_energy_and_motion": "Ru 89%"}, {"frequency_cm-1": 192, "symmetry": "B1g", "allowed_in": "Raman", "gruneisen_parameter": 1.78, "slope_cm-1_per_GPa": 1.6, "kinetic_energy_and_motion": "Ru 93%"}, {"frequency_cm-1": 193, "symmetry": "Ag", "allowed_in": "Raman", "gruneisen_parameter": 1.37, "slope_cm-1_per_GPa": 1.2, "kinetic_energy_and_motion": "Zr 66%, Ru 26%"}, {"frequency_cm-1": 196, "symmetry": "B1u", "allowed_in": "infrared", "gruneisen_parameter": 2.15, "slope_cm-1_per_GPa": 1.9, "kinetic_energy_and_motion": "Zr 52%, Ru 43%"}, {"frequency_cm-1": 196, "symmetry": "B2g", "allowed_in": "Raman", "gruneisen_parameter": 2.4, "slope_cm-1_per_GPa": 2.1, "kinetic_energy_and_motion": "Ru 48%, Zr 46%"}, {"frequency_cm-1": 196, "symmetry": "B3u", "allowed_in": "infrared", "gruneisen_parameter": 2.43, "slope_cm-1_per_GPa": 2.2, "kinetic_energy_and_motion": "Ru 58%, Zr 41%"}, {"frequency_cm-1": 221, "symmetry": "B2g", "allowed_in": "Raman", "gruneisen_parameter": 1.93, "slope_cm-1_per_GPa": 1.9, "kinetic_energy_and_motion": "Ru 65%, Zr 35%"}, {"frequency_cm-1": 222, "symmetry": "B1u", "allowed_in": "infrared", "gruneisen_parameter": 1.98, "slope_cm-1_per_GPa": 2.0, "kinetic_energy_and_motion": "Zr 80%, Ru 19%"}, {"frequency_cm-1": 301, "symmetry": "B1u", "allowed_in": "infrared", "gruneisen_parameter": 2.57, "slope_cm-1_per_GPa": 3.5, "kinetic_energy_and_motion": "P 85%; stretches Ru–P"}, {"frequency_cm-1": 311, "symmetry": "B1u", "allowed_in": "infrared", "gruneisen_parameter": 1.8, "slope_cm-1_per_GPa": 2.5, "kinetic_energy_and_motion": "P 90%"}, {"frequency_cm-1": 314, "symmetry": "B3u", "allowed_in": "infrared", "gruneisen_parameter": 2.22, "slope_cm-1_per_GPa": 3.2, "kinetic_energy_and_motion": "P 85%; stretches Ru–P"}, {"frequency_cm-1": 316, "symmetry": "Ag", "allowed_in": "Raman", "gruneisen_parameter": 2.19, "slope_cm-1_per_GPa": 3.1, "kinetic_energy_and_motion": "P 85%; stretches Ru–P"}, {"frequency_cm-1": 321, "symmetry": "B2g", "allowed_in": "Raman", "gruneisen_parameter": 1.78, "slope_cm-1_per_GPa": 2.6, "kinetic_energy_and_motion": "P 86%"}, {"frequency_cm-1": 331, "symmetry": "B3u", "allowed_in": "infrared", "gruneisen_parameter": 1.87, "slope_cm-1_per_GPa": 2.8, "kinetic_energy_and_motion": "P 91%; stretches Ru–P"}, {"frequency_cm-1": 342, "symmetry": "Ag", "allowed_in": "Raman", "gruneisen_parameter": 1.75, "slope_cm-1_per_GPa": 2.7, "kinetic_energy_and_motion": "P 89%; stretches Ru–P"}, {"frequency_cm-1": 352, "symmetry": "B3g", "allowed_in": "Raman", "gruneisen_parameter": 1.85, "slope_cm-1_per_GPa": 3.0, "kinetic_energy_and_motion": "P 91%; stretches Ru–P"}, {"frequency_cm-1": 356, "symmetry": "Au", "allowed_in": "neither Raman nor infrared", "gruneisen_parameter": 1.78, "slope_cm-1_per_GPa": 2.9, "kinetic_energy_and_motion": "P 92%; stretches Ru–P"}, {"frequency_cm-1": 360, "symmetry": "B2u", "allowed_in": "infrared", "gruneisen_parameter": 1.84, "slope_cm-1_per_GPa": 3.0, "kinetic_energy_and_motion": "P 86%; stretches Ru–P"}, {"frequency_cm-1": 362, "symmetry": "B2g", "allowed_in": "Raman", "gruneisen_parameter": 1.8, "slope_cm-1_per_GPa": 3.0, "kinetic_energy_and_motion": "P 91%; stretches Ru–P"}, {"frequency_cm-1": 381, "symmetry": "B1g", "allowed_in": "Raman", "gruneisen_parameter": 1.79, "slope_cm-1_per_GPa": 3.1, "kinetic_energy_and_motion": "P 85%; stretches Ru–P"}], "bulk_modulus_GPa": 220, "percent_change_of_axes_for_1_percent_of_volume": {"a": 0.36, "b": 0.33, "c": 0.31}}, "ground_state": {"method": "r²SCAN", "program": "dft", "energy_above_hull_meV_per_atom": 0, "magnetic_order": "none"}, "notes_on_the_results": {"notes": ["If it's really a metal, free electrons largely hide the infrared lines.", "A separate calculation of its harmonic spectrum, by frozen waves, found no imaginary mode at its own wavevectors.", "The remaining notes are on the crystal's structure and ground state.", "Learned potentials relaxed some other structures of this formula and put them higher, and DFT didn't calculate them, so one may still be lower."]}, "run_times": {"this_property": ["r²SCAN relaxation in a fixed cell, 6 runs (12 atoms, 500 k-points): from 12 s (2 steps) to 24 s (5 steps) on 16 vCPUs (AMD EPYC), summing to 1.8 min.", "r²SCAN DFPT Γ-point phonons with their ground state, 3 runs (12 atoms, 500 k-points): 12 to 17 min each on 16 vCPUs (AMD EPYC), summing to 45 min.", "Together these used 13 vCPU-hours."]}}